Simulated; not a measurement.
{"formula": "Sc12HfAl3", "space_group": "P4/mmm", "property": "orbital make-up of the electronic states", "method": {"name": "r²SCAN, with Löwdin's projections of the states", "program": "our DFT code", "known_error": "In our tests on 61 crystals, our DFT code and VASP agreed within 0.05 eV on a centre and 1 point on a share nine times in ten, but another choice of orbitals often changes a share by 10 to 60% of itself, and typically moves a centre by 0.1 eV, or by 0.3 for an early metal's d and 0.7 for a metal's p."}, "notes": ["Our DFT code projects the states on free atoms' orbitals, made orthogonal by Löwdin's method, and our own script averages over energy, so counts and shares are approximate.", "A shell's centre is the mean energy of the middle 80% of its filled states, over all its element's atoms, and its marks are the means around their 10% and 90% points. Its count includes its share of the bonds, so a formally empty shell has one too.", "Energies are from the Fermi level, and states are counted down to −17 eV. A shell may have gaps between its marks, so its centre is a mean and needn't be a level. Weight in a distant band can pull a mark far out, and the centre too.", "Densities of states are of both spins, and are converged to about 5%, except beside narrow peaks and in dips. Those at the Fermi level are averaged over about 0.1 eV, so beside a steep edge they take in its tail.", "The rest of the states lies in shells that aren't named, such as most elements' outer s, or in no orbital, as between the atoms. Most metals' empty p shells aren't projected on, so their neighbours' counts and shares take in part of that weight.", "The d shell of Sc is wide enough to take in part of the neighbours' states, so its weight in the filled states and at the Fermi level can be too high.", "These states are calculated without spin–orbit coupling, which would split Hf 5d.", "The remaining notes are on the crystal's structure and ground state.", "r²SCAN can give a metal moments that are too large, or that the real one lacks, and can choose the wrong order."], "structure": {"cell": {"a": 4.473, "c": 17.949}, "sites": [["Sc", "1a", 0, 0, 0], ["Sc", "1b", 0, 0, 0.5], ["Sc", "2g", 0, 0, 0.2571], ["Sc", "4i", 0, 0.5, 0.1293], ["Sc", "4i", 0, 0.5, 0.3758], ["Hf", "1c", 0.5, 0.5, 0], ["Al", "1d", 0.5, 0.5, 0.5], ["Al", "2h", 0.5, 0.5, 0.2547]], "relaxed_in": "r²SCAN", "starting_structure": "a calculated one from the Alexandria database"}, "values": {"filled_shells": {"Sc 3d": {"electrons_per_atom": 1.9, "centre_eV": -1.04, "lower_mark_eV": -2.8, "upper_mark_eV": -0.2}, "Hf 5d": {"electrons_per_atom": 3.2, "centre_eV": -0.91, "lower_mark_eV": -2.1, "upper_mark_eV": -0.2}, "Al 3p": {"electrons_per_atom": 2.8, "centre_eV": -1.84, "lower_mark_eV": -3.5, "upper_mark_eV": -0.7}}, "states_at_the_fermi_level_per_eV_per_atom": 0.75, "mean_states_per_eV_per_atom_in_ranges_from_the_fermi_level": {"−1.5 to 0 eV": 1.06, "−0.3 to 0 eV": 1.09, "0 to 0.3 eV": 0.9, "0 to 1.5 eV": 1.25}, "shares_at_the_fermi_level_percent": {"Sc 3d": 75, "Hf 5d": 10, "Al 3p": 4, "the rest": 11}, "states_at_the_fermi_level_per_eV_per_atom_of_its_element": {"Sc 3d": 0.75, "Hf 5d": 1.22, "Al 3p": 0.16}}, "ground_state": {"method": "r²SCAN", "program": "our DFT code", "energy_above_hull_meV_per_atom": 59, "magnetic_order": "ferrimagnetic"}, "notes_on_the_results": {"notes": ["Within 1.5 eV of the Fermi level the density of states, per eV and atom and averaged over about 0.1 eV, is highest (1.52) at +1.40 eV. Within 1.5 eV of the Fermi level it is lowest (0.68) at the lower end of that range."]}, "run_times": {"this_property": ["Our DFT code, r²SCAN single point with density of states (16 atoms, 192 k-points, 900-point k-mesh for the density of states, spin-polarised): 93 s on 16 vCPUs (AMD EPYC)."]}}